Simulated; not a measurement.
{"formula": "Eu3Sb4S9", "space_group": "Pnma", "property": "a calculation that gave no result", "of": "relaxed structure and ground state", "method": {"name": "BEEF-vdW", "program": "VASP 6.6.1", "in_general": "The crystal is relaxed with density functional theory in VASP, a plane-wave PAW code, using BEEF-vdW, a nonlocal van der Waals functional that was trained on molecules, solids and surfaces, with spin. DFT starts from a learned potential's guess (PET-MAD or PET-OMat) where that lies near the starting structure, and from the starting structure too where the guess goes far. A few collinear magnetic orders are tried wherever a moment survives, and the relaxation keeps the starting symmetry unless such an order lowers it. All this is at 0 K, for perfectly ordered crystals, without zero-point energy, spin–orbit coupling or a Hubbard U. VASP gives the energies, forces and stresses, and our own optimiser moves the atoms and the cell, with the stress corrected for the finite cutoff."}, "notes": ["Its times may leave out other runs that it had begun."], "structure": {"relaxed_in": null, "starting_structure": "a measured one from the Crystallography Open Database", "before_relaxation": {"space_group": "Pnma", "cell": {"a": 16.495, "b": 4.031, "c": 23.843}, "sites": [["Eu", "4c", 0.057, 0.25, 0.2335], ["Eu", "4c", 0.1222, 0.25, 0.0543], ["Eu", "4c", 0.3259, 0.25, 0.1731], ["Sb", "4c", 0.0879, 0.25, 0.8936], ["Sb", "4c", 0.1681, 0.25, 0.5052], ["Sb", "4c", 0.2542, 0.25, 0.8208], ["Sb", "4c", 0.4714, 0.25, 0.894], ["S", "4c", 0.0394, 0.25, 0.6956], ["S", "4c", 0.1372, 0.25, 0.3486], ["S", "4c", 0.2498, 0.25, 0.59], ["S", "4c", 0.2533, 0.25, 0.9647], ["S", "4c", 0.2971, 0.25, 0.7237], ["S", "4c", 0.3653, 0.25, 0.3006], ["S", "4c", 0.4369, 0.25, 0.0672], ["S", "4c", 0.4384, 0.25, 0.4635], ["S", "4c", 0.4481, 0.25, 0.6381]]}}, "notes_on_the_results": {"notes": ["It was stopped before it finished."]}, "run_times": {"this_calculation": ["The learned potential PET-OMat, first guess at the structure, which DFT may not use (64 atoms): 12 s on 4 vCPUs (AMD EPYC).", "VASP, BEEF-vdW single point, 2 runs (64 atoms, 6 k-points, spin-polarised, light settings): 55 to 74 min each on 32 vCPUs.", "The learned potential PET-OMat, finite-difference Hessian to precondition DFT's relaxation, 2 runs (64 atoms): 14 to 17 s each on 4 vCPUs (Intel Xeon).", "VASP, BEEF-vdW relaxation, unfinished, 2 runs (64 atoms, spin-polarised): 10 h (12 k-points) and 10 h (8 k-points) on 32 vCPUs (AMD EPYC).", "Together these used 709 vCPU-hours."]}}